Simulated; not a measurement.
{"formula": "CsBa2SnS4Cl", "space_group": "P2_1/c", "property": "band gap under pressure", "method": {"name": "r²SCAN+rVV10, from cells of slightly less and more volume with the shape and atoms relaxed, at 0 K", "program": "dft", "known_error": "In our tests of r²SCAN on nine mostly stiff crystals without moments, the gap's dE/d ln V was on average 1.0 eV from the measured one and its dE/dP 7 meV per GPa, though a soft crystal's error per GPa can be many times that."}, "notes": ["The slopes leave out spin–orbit coupling, which can change them.", "The remaining notes are on the crystal's structure and ground state.", "The gap in r²SCAN+rVV10 is typically 20 to 30% too narrow, by our tests."], "structure": {"cell": {"a": 9.986, "b": 8.824, "c": 12.534, "beta": 90.74}, "sites": [["Cs", "4e", 0.0214, 0.0844, 0.328], ["Ba", "4e", 0.2473, 0.6032, 0.4769], ["Ba", "4e", 0.4798, 0.0936, 0.3219], ["Sn", "4e", 0.2576, 0.1883, 0.5995], ["S", "4e", 0.06, 0.1746, 0.0582], ["S", "4e", 0.2809, 0.1279, 0.7852], ["S", "4e", 0.2828, 0.5387, 0.9991], ["S", "4e", 0.4466, 0.1585, 0.0619], ["Cl", "4e", 0.2832, 0.6713, 0.7262]], "relaxed_in": "r²SCAN+rVV10", "starting_structure": "a measured one from the Crystallography Open Database"}, "values": {"gap_slope_with_pressure_meV_per_GPa": null, "gap_slope_with_log_volume_eV": null, "least_direct_gap_slope_with_log_volume_eV": -1.89, "hydrostatic_bulk_modulus_GPa": 32.9}, "ground_state": {"method": "r²SCAN+rVV10", "program": "dft", "energy_above_hull_meV_per_atom": 0, "band_gap_eV": 3.14, "band_gap_with_spin_orbit_eV": 3.11, "magnetic_order": "none"}, "notes_on_the_results": {"notes": ["With 2% less and more volume (steps of 0.02 in ln V), and the shape and atoms relaxed, the pressure changes by +0.69 and −0.62 GPa, which is a bulk modulus of 32.9 GPa. Each 1% of volume changes a by 0.23%, b by 0.34% and c by 0.43%, and the angles too.", "The r²SCAN+rVV10 gap changes by +17 meV when squeezed and by −27 meV when stretched. Those make no single slope, as the bottom of the conduction bands moves to another k-point when stretched. The squeezed side alone gives a dE/d ln V of −0.85 eV and the stretched side −1.33, and neither counts as a result.", "The least direct gap changes by +37 meV when squeezed and by −38 meV when stretched, so its dE/d ln V is −1.89 eV and its dE/dP is 57.4 meV per GPa."]}, "run_times": {"this_property": ["r²SCAN+rVV10 relaxation in a fixed cell, 7 runs (36 atoms, 36 k-points): from 43 s (1 step) to 2.6 min (5 steps) on 16 vCPUs (Intel Xeon), summing to 8.7 min.", "r²SCAN+rVV10 single point with band energies, 3 runs (36 atoms, 12 k-points): from 21 s (bands at 35 k-points) to 49 s (bands at 36 k-points) on 16 vCPUs, summing to 1.8 min.", "Together these used 2.8 vCPU-hours."]}}